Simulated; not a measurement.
{"formula": "Tl3Zn2NiF9", "space_group": "P-3m1", "property": "effective masses", "method": {"name": "r²SCAN+U without spin–orbit coupling or phonons, as the bare bands' conductivity masses, averaged over each edge's carriers at 300 K", "program": "The DFT code and BoltzTraP2 26.3.1", "known_error": "We have no test on magnets, whose masses depend strongly on the functional and the U."}, "notes": ["A carrier's mass is the harmonic mean over directions.", "The distance to the next band is the least at one k-point, among the states within 0.1 eV of the edge.", "The masses are averaged over magnetic domains.", "Spin–orbit coupling on its heavy atoms can change the masses markedly.", "The moments are held in their order, which a real crystal may have lost at 300 K. Another order, even of nearly the same energy, can halve or double a heavy mass.", "These masses can depend strongly on the U, and with the same U two codes differed by a quarter in one of our tests. Real carriers in such a crystal may hop as small polarons, which are left out.", "The remaining notes are on the crystal's structure and ground state.", "In our tests on five chlorides and bromides, the gap in r²SCAN with a U was up to 1.5 eV too narrow. We have tested no fluoride, whose gap may be several eV too narrow.", "r²SCAN+U can choose the wrong magnetic order, or give one to a crystal that really has none."], "structure": {"cell": {"a": 5.813, "c": 7.12}, "sites": [["Tl", "1a", 0, 0, 0], ["Tl", "2d", "1/3", "2/3", 0.334], ["Zn", "2d", "1/3", "2/3", 0.8325], ["Ni", "1b", 0, 0, 0.5], ["F", "3e", 0.5, 0, 0], ["F", "6i", 0.1659, 0.8341, 0.6655]], "relaxed_in": "r²SCAN+U (U = 2.4 eV on Ni)", "starting_structure": "a calculated one from the Alexandria database"}, "values": {"electron_mass_mₑ": 1.9, "electron_masses_by_direction_mₑ": {"in the ab plane": 1.6, "along c": 2.9}, "electron_density_of_states_mass_mₑ": 2.8, "effective_density_of_conduction_states_at_300_K_per_cm3": 1.2e+20, "distance_to_the_next_conduction_band_of_its_spin_eV": 0.18, "hole_mass_mₑ": 1.9, "hole_masses_by_direction_mₑ": {"in the ab plane": 1.9, "along c": 2.0}, "hole_density_of_states_mass_mₑ": 5.9, "effective_density_of_valence_states_at_300_K_per_cm3": 3.6e+20, "distance_to_the_next_valence_band_of_its_spin_eV": 0.0}, "ground_state": {"method": "r²SCAN+U", "program": "dft", "energy_above_hull_meV_per_atom": 1, "magnetic_order": "antiferromagnetic"}, "notes_on_the_results": {"notes": ["The magnetic cell is twice as large as the crystal's primitive cell. That folds the bands, so the next band can be the same one, brought from another wavevector."]}, "run_times": {"this_property": ["r²SCAN+U single point with band energies, 9 runs (30 atoms, 144 k-points, spin-polarised): from 28 s (bands at 40 k-points) to 2.0 min (bands at 268 k-points) on 16 vCPUs, summing to 12 min.", "BoltzTraP2, band interpolation and Boltzmann transport (30 atoms, 16 bands, 813 irreducible k-points): 32 s on 4 vCPUs (AMD EPYC).", "Together these used 3.2 vCPU-hours."]}}